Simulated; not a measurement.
{"formula": "Tl2TeI6", "space_group": "P2_1/c", "property": "lattice thermal conductivity", "of": {"temperature_K": 600}, "method": {"name": "the phonons' Boltzmann equation with three-phonon, four-phonon and isotope scattering, and wave-like tunnelling between branches, on forces from r²SCAN+rVV10", "program": "The DFT code, phono3py 4.13 and FourPhonon 1.3, with our own scripts for the force constants", "known_error": "In our tests near 300 K, some in PBEsol, crystals that were too anharmonic for this method or had imaginary modes came out at 0.3 to 4 times the measured value."}, "notes": ["An element's sites are numbered in the order in which the structure lists them.", "Wavevectors q are in the reciprocal axes of the conventional cell.", "The vibrations are calculated without spin–orbit coupling, which can shift them with such heavy atoms.", "The remaining notes are on the crystal's structure and ground state.", "Without spin–orbit coupling, the gap in r²SCAN+rVV10 of a halide of Tl or Pb is typically about 10% too narrow.", "With spin–orbit coupling a gap in r²SCAN+rVV10 is usually too narrow, so it needn't be nearer the real one than the gap without."], "caution": "Some of these results are doubtful; see the notes after them.", "structure": {"cell": {"a": 7.682, "b": 8.34, "c": 13.541, "beta": 123.75}, "sites": [["Tl", "4e", 0.2903, 0.096, 0.753], ["Te", "2a", 0, 0, 0], ["I", "4e", 0.1619, 0.0061, 0.2553], ["I", "4e", 0.2266, 0.6947, 0.0394], ["I", "4e", 0.3616, 0.1917, 0.0443]], "relaxed_in": "r²SCAN+rVV10", "starting_structure": "a measured one from the Crystallography Open Database"}, "values": {"conductivity_W_per_m_K": null}, "ground_state": {"method": "r²SCAN+rVV10", "program": "dft", "energy_above_hull_meV_per_atom": 0, "magnetic_order": "none"}, "notes_on_the_results": {"notes": ["The conductivity isn't settled, since in displacements as large as thermal motion's at 600 K the cubic forces are 34.9% of the harmonic ones, and we trust force constants of the lattice at rest only up to 30%. The fitted force constants give no imaginary phonon.", "Its phonons' widths are on average 21.4% of their frequencies, counting none as over 100%, where we trust this perturbation theory only up to 8%. Without four-phonon scattering, whose calculated rates are unsure once they are so high, the mean width would be 12.6%. The solution itself came to 0.16 W/(m K), as a mean over directions. That and the figures below may be far off, and count as no values. In our tests, crystals that were too anharmonic mostly came out at 0.4 to 0.9 times their measured conductivities, but CuI at 4 times. The force constants were fitted to the forces in 78 randomly displaced supercells, with Born charges found by perturbation theory with r²SCAN.", "By direction, the solution came to 0.16 W/(m K) along a, 0.15 along b and 0.16 along c, and its principal values are 0.15, 0.15 and 0.18. The lowest lies along b.", "The heat capacity is 1.03 MJ/(m³ K). In displacements as large as classical thermal motion's, the cubic forces are 35% of the harmonic ones. The strongest bonds set that figure, which says little of a loosely held atom. Over all the modes, most of which carry little heat, the phonons' widths are on average 21.4% of their frequencies, and would be 12.6% without four-phonon scattering. Four-phonon collisions make 31% of the scattering of those that carry the heat.", "Half of the heat is carried by phonons below 13 cm⁻¹, and nine tenths below 152, in a spectrum that reaches 168 and whose widest gap runs from 76 to 104. Half is carried by free paths of over 3.7 nm, in modes that hold 0.67% of the heat capacity. Half is carried by phonons that are faster than 1.0 km/s, and half by those that live longer than 3.3 ps. These medians follow whichever modes still carry the heat, so more scattering can raise them.", "By frequency, in steps of 20 cm⁻¹ from zero, the shares of the heat are 69, 10, 3, 2, 0, 0, 1 and 11%, with 5% above 160. By branch, counted from the lowest at each wavevector, the first 6 carry 23, 25, 21, 2, 1 and 1%, and the other 48 together 27%.", "These are the 8 modes with the largest shares of the heat on this mesh of 405 wavevectors, each with its number of equivalent wavevectors, its frequency, speed and lifetime, and their joint share: branch 3 at q = (0, 1/9, 0), ×2, 8 cm⁻¹, 1.8 km/s, 23 ps, 4.6%; branch 2 at q = (1/9, 1/9, −1/5), ×4, 8 cm⁻¹, 1.4 km/s, 9.8 ps, 2.5%; branch 3 at q = (1/9, 1/9, −1/5), ×4, 14 cm⁻¹, 1.9 km/s, 5.2 ps, 2.4%; branch 2 at q = (0, 1/9, 0), ×2, 6 cm⁻¹, 1.3 km/s, 20 ps, 2.4%; branch 3 at q = (0, 0, 1/5), ×2, 12 cm⁻¹, 1.9 km/s, 6.7 ps, 2.1%; branch 1 at q = (1/9, 0, −1/5), ×2, 5 cm⁻¹, 1.2 km/s, 16 ps, 2.1%; branch 3 at q = (1/9, 0, −1/5), ×2, 11 cm⁻¹, 2.0 km/s, 6.3 ps, 2.0%; branch 3 at q = (0, 1/9, 1/5), ×4, 16 cm⁻¹, 1.9 km/s, 3.8 ps, 1.9%. The modes nearest Γ also stand for the longer waves that the mesh misses, so their shares, and those of the lowest frequencies, depend on the mesh. The four-phonon rates are sampled at random, so the lifetime and share of a mode that is scattered mostly that way can be far off.", "It would be 20% higher without four-phonon scattering, the same with one isotope of each element, and the same by relaxation times, which treat every collision as resisting the flow. Tunnelling between modes gives 60% of it, or 0.10 W/(m K), which is left out of the shares of the heat above. Our own correction for the longest sound waves, which phono3py's mesh samples poorly, gives 6% of the conductivity. In grains of 100 nm, whose walls scatter every phonon, it is 0.16 W/(m K), or 100% as much. That includes 0.10 W/(m K) of tunnelling, which was calculated again with the walls' scattering added to the modes' widths. Of the heat in those grains, tunnelling aside, half is carried below 14 cm⁻¹ and nine tenths below 154, and the lowest three branches carry 66%. With tunnelling, the conductivity within such a grain is 0.15 W/(m K) along a, 0.15 along b and 0.16 along c. Tunnelling isn't calculated again for the mean values without four-phonon scattering and with one isotope of each element, but is held at 0.10 W/(m K).", "By the fitted force constants, the lowest optical mode at Γ is 21 cm⁻¹, with 52% of its kinetic energy on Tl and 40% on I (19% on I2 and 14% on I3); and the lowest mode of the waves that double the cell, at q = (1/2, 0, 0), is 11 cm⁻¹, with 46% of its kinetic energy on I (25% on I1 and 11% on I3) and 46% on Tl. Under 40 cm⁻¹ the fit can be off by tens of cm⁻¹, and can hide a weak instability. A mode can be low because its atoms are heavy, so these shares needn't show which atom is held most loosely.", "At 600 K its phonons are strongly damped. Heat then also shifts their frequencies, which is left out, and can change the value by a third or more.", "A separate calculation of its harmonic spectrum, by frozen waves, found no imaginary mode at its own wavevectors.", "The remaining notes are on the crystal's structure and ground state.", "Only estimates put some other structures of this formula higher, so one may still be lower. They rest partly on a stored DFT result in the DFT code's r²SCAN+rVV10, and partly on a structure that a learned potential relaxed, and DFT didn't.", "The ground state's band edges weren't searched for again with spin–orbit coupling, so its gap with that may be too wide."]}, "run_times": {"this_property": ["Drawing of randomly displaced supercells: 2 s on 4 vCPUs (AMD EPYC).", "r²SCAN+rVV10 single point, 82 runs: from 10 s (54 atoms, 4 k-points) to 3.5 min (72 atoms, 4 k-points) on 16 vCPUs, summing to 62 min.", "r²SCAN DFPT permittivity and Born charges with their ground state (18 atoms, 24 k-points, further k-points of its own for the field's response): 72 s on 16 vCPUs (Intel Xeon).", "phono3py and FourPhonon, phonon Boltzmann transport with three-phonon scattering and randomly sampled four-phonon processes, after a fit of force constants to given forces (18 atoms, 405 three-phonon q-points): 5.7 min on 16 vCPUs (Intel Xeon).", "Together these used 18 vCPU-hours."]}}